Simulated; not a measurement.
{"formula": "Ba2In2O5", "space_group": "P4/mmm", "property": "infrared spectrum", "method": {"name": "r²SCAN, from the harmonic vibrations at Γ and the Born charges", "program": "dft", "known_error": "In our tests of r²SCAN on 200 measured infrared and Raman lines of 41 crystals, half of the frequencies were within 1.6% and nine in ten within 7%, soft ones worst, but no intensity was compared with a measurement."}, "notes": ["By symmetry, the optical modes are 2A1g + B1g + 3Eg, seen in Raman spectra alone; 4A2u + 5Eu, seen in infrared spectra alone; and B2u, seen in neither.", "Only a few kinds of bond are examined in naming a mode's motion, so it may also stretch others.", "The lines are at their harmonic, transverse frequencies. Stability away from Γ wasn't calculated. Intensities are areas, averaged over directions and for a mole of the formula as it's written. A relative one has the largest as 100, and is null where symmetry forbids the line. Brackets give the direction of the field that is absorbed. Only the main shares of the kinetic energy are given.", "The remaining notes are on the crystal's structure and ground state.", "The gap of an oxide of Zn, Cd, In or tetravalent Sn in r²SCAN is often half the real one."], "caution": "Some of these results are doubtful; see the notes after them.", "values": {"infrared_active_lines": 9, "strongest_line_cm-1": 547, "its_intensity_km_per_mol": 1940, "total_intensity_km_per_mol": 6053, "highest_polar_longitudinal_frequency_cm-1": 742, "lines": [{"frequency_cm-1": 62, "symmetry": "A2u (∥ c)", "relative_intensity": 18, "raman_active": false, "kinetic_energy": "Ba 64%, O 23%"}, {"frequency_cm-1": 64, "symmetry": "Eu (⊥ c)", "relative_intensity": 14, "raman_active": false, "kinetic_energy": "Ba 88%"}, {"frequency_cm-1": 91, "symmetry": "B2u", "relative_intensity": null, "raman_active": false, "kinetic_energy": "O 100%"}, {"frequency_cm-1": 100, "symmetry": "Eg", "relative_intensity": null, "raman_active": true, "kinetic_energy": "In 84%, O 16%"}, {"frequency_cm-1": 117, "symmetry": "Eu (⊥ c)", "relative_intensity": 17, "raman_active": false, "kinetic_energy": "Ba 53%, O 28%, In 19%"}, {"frequency_cm-1": 148, "symmetry": "A2u (∥ c)", "relative_intensity": 0, "raman_active": false, "kinetic_energy": "Ba 76%, In 21%"}, {"frequency_cm-1": 156, "symmetry": "Eu (⊥ c)", "relative_intensity": 9, "raman_active": false, "kinetic_energy": "O 71%, In 20%"}, {"frequency_cm-1": 186, "symmetry": "B1g", "relative_intensity": null, "raman_active": true, "kinetic_energy": "O 100%"}, {"frequency_cm-1": 190, "symmetry": "A1g", "relative_intensity": null, "raman_active": true, "kinetic_energy": "In 88%"}, {"frequency_cm-1": 218, "symmetry": "A2u (∥ c)", "relative_intensity": 43, "raman_active": false, "kinetic_energy": "O 66%, In 22%"}, {"frequency_cm-1": 228, "symmetry": "Eu (⊥ c)", "relative_intensity": 86, "raman_active": false, "kinetic_energy": "O 85%"}, {"frequency_cm-1": 246, "symmetry": "Eg", "relative_intensity": null, "raman_active": true, "kinetic_energy": "O 90%"}, {"frequency_cm-1": 363, "symmetry": "A1g", "relative_intensity": null, "raman_active": true, "kinetic_energy": "O 88%"}, {"frequency_cm-1": 546, "symmetry": "Eg", "relative_intensity": null, "raman_active": true, "kinetic_energy": "O 93%", "motion": "stretches In–O"}, {"frequency_cm-1": 547, "symmetry": "Eu (⊥ c)", "relative_intensity": 100, "raman_active": false, "kinetic_energy": "O 93%", "motion": "stretches In–O"}, {"frequency_cm-1": 712, "symmetry": "A2u (∥ c)", "relative_intensity": 23, "raman_active": false, "kinetic_energy": "O 95%", "motion": "stretches In–O"}]}, "structure": {"cell": {"a": 4.212, "c": 8.351}, "sites": [["Ba", "1a", 0, 0, 0], ["Ba", "1b", 0, 0, 0.5], ["In", "2h", 0.5, 0.5, 0.2465], ["O", "1c", 0.5, 0.5, 0], ["O", "4i", 0, 0.5, 0.2838]], "relaxed_in": "r²SCAN", "starting_structure": "a calculated one from the Open Quantum Materials Database"}, "ground_state": {"method": "r²SCAN", "program": "dft", "energy_above_hull_meV_per_atom": 44, "magnetic_order": "none"}, "notes_on_the_results": {"notes": ["The second strongest line, at 228 cm⁻¹, is 86% as strong as the strongest, so a small error could make them change places.", "The Born charges, as means over directions and each element's atoms, are 2.66 for Ba, 3.17 for In and −2.33 for O. A line's dipole needn't follow from the mean Born charges, since their principal values run from 2.26 to 3.40 for Ba, from 2.28 to 3.61 for In and from −3.10 to −1.93 for O.", "The remaining notes are on the crystal's structure and ground state.", "Another structure of this formula, one from the Materials Project in space group Ima2, lies 43 meV per atom below the crystal."]}, "run_times": {"this_property": ["r²SCAN DFPT Γ-point phonons, permittivity and Born charges with their ground state (9 atoms, 144 k-points, further k-points of its own for the field's response): 48 s on 16 vCPUs (AMD EPYC).", "r²SCAN DFPT Γ-point phonons with their ground state (9 atoms, 576 k-points): 40 s on 16 vCPUs (AMD EPYC).", "Together these used 23 vCPU-minutes."]}}